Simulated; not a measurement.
{"formula": "ScTe", "space_group": "P-6m2", "property": "plasma frequency and Fermi velocity", "method": {"name": "r²SCAN+rVV10", "program": "The DFT code and BoltzTraP2 26.3.1", "known_error": "In our tests on 28 metals, its plasma frequencies missed the measured ones by 13% in the median and were mostly too high, most of all in the magnets Fe and FeSn, at 1.7 and 2.6 times the measured."}, "notes": ["BoltzTraP2 interpolated the bands from 297 irreducible k-points. The sums over the Fermi surface are at 300 K, without spin–orbit coupling. The plasma frequency is Drude's, unscreened. All electrons are taken to have one mean free path λ, which isn't calculated. Correlations that make electrons heavier are left out.", "These are the figures of the magnetic order that is given, and can change much with that order.", "The remaining notes are on the crystal's structure and ground state.", "r²SCAN+rVV10 can give a metal moments that are too large, or that the real one lacks, and can choose the wrong order."], "caution": "The crystal's structure or ground state is in some doubt; see the notes after the results.", "structure": {"cell": {"a": 3.912, "c": 3.817}, "sites": [["Sc", "1a", 0, 0, 0], ["Te", "1d", "1/3", "2/3", 0.5]], "relaxed_in": "r²SCAN+rVV10", "starting_structure": "a calculated one from the Alexandria database"}, "values": {"plasma_frequency_eV": 2.28, "rms_fermi_velocity_1e5_m_per_s": 3.98, "resistivity_times_mean_free_path_1e-16_ohm_m2": 38.8, "lowest_plasma_frequency_eV": 2.21, "highest_plasma_frequency_eV": 2.44, "resistivity_times_mean_free_path_along_best_axis_1e-16_ohm_m2": 34.2, "resistivity_times_mean_free_path_along_worst_axis_1e-16_ohm_m2": 41.6, "spin_polarisation_of_current_percent": -5}, "ground_state": {"method": "r²SCAN+rVV10", "program": "dft", "energy_above_hull_meV_per_atom": 57, "magnetic_order": "ferromagnetic"}, "notes_on_the_results": {"notes": ["The plasma frequency is 2.21 eV in the ab plane and 2.44 along c, with a root mean square of 2.28.", "The resistivity times λ is 41.6 × 10⁻¹⁶ Ω m² in the ab plane and 34.2 along c, with a harmonic mean of 38.8.", "The mean plasma frequency is 1.58 eV for the majority spin and 1.65 eV for the minority spin, which add in squares. In these sums the two spins have 0.14 and 0.18 states per eV and atom, with root-mean-square velocities of 4.19 and 3.81 × 10⁵ m/s. With one relaxation time, the current's spin polarisation is 5%, in favour of the minority spin.", "The remaining notes are on the crystal's structure and ground state.", "The crystal lies 57 meV per atom above another structure of this formula, one from the Materials Project in space group P6_3/mmc."]}, "run_times": {"this_property": ["r²SCAN+rVV10 single point with band energies, 3 runs (2 atoms, 5,780 k-points, spin-polarised): from 16 s (bands at 320 k-points) to 32 s (bands at 297 k-points) on 4 vCPUs (AMD EPYC), summing to 78 s.", "BoltzTraP2, band interpolation and Boltzmann transport, 2 runs (2 atoms, 3 bands): 4 s (133 irreducible k-points) and 4 s (297 irreducible k-points) on 4 vCPUs (AMD EPYC).", "Together these used 5.7 vCPU-minutes."]}}